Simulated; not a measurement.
{"formula": "Gd3Co3Ga", "space_group": "Cmcm", "property": "Mössbauer parameters", "of": {"nucleus": "155Gd"}, "method": {"name": "r²SCAN", "program": "dft", "known_error": "In our tests its isomer shifts missed 17 measured ones by 0.02 mm/s on average, of a range of 0.7."}, "notes": ["The parameters are for atoms at rest. Velocities are for the γ ray of 86.5 keV. The coupling is eQVzz, for the ground level's tabulated quadrupole moment Q of +1270 mb (Stone, IAEA, INDC(NDS)-0833, 2021). A site's number counts its element's sites in the structure's order.", "The isomer shift is against a source in SmPd₃, from the density at the nucleus by a straight line that is fitted to the measured shifts of 17 sites. Thirteen of those sites are in closely related silicides, and none is in an oxide. In our tests on three metals, Vzz was 0.4 to 1.6 times the measured one.", "Spin–orbit coupling is left out, which can move the gradients at and beside Gd. In our tests it moved some heavy elements' by next to nothing, and Bi's in Bi₂Se₃ by over half.", "The gradients are those of the magnetic state, whose order, uneven filling of the orbitals or slight distortion can give a site a gradient or an asymmetry that the structure's symmetry forbids.", "The remaining notes are on the crystal's structure and ground state.", "r²SCAN puts the magnetic metals Cr, Fe and Co too low in energy beside many of their compounds, so one that has been made can seem unstable, most of all where that element is among its competing phases.", "r²SCAN can give a metal moments that are too large, or that the real one lacks, and can choose the wrong order."], "values": {"sites": {"Gd1": {"isomer_shift_mm_per_s": 0.13, "quadrupole_coupling_mm_per_s": -2.56, "Vzz_1e21_V_per_m2": -5.82, "asymmetry": 0.63, "Vzz_axis": "along a"}, "Gd2": {"isomer_shift_mm_per_s": 0.15, "quadrupole_coupling_mm_per_s": 7.53, "Vzz_1e21_V_per_m2": 17.1, "asymmetry": 0.6, "Vzz_axis": "at 59° to its shortest bond (to Co)"}}, "mean_isomer_shift_mm_per_s": 0.14}, "structure": {"cell": {"a": 4.287, "b": 10.23, "c": 12.595}, "sites": [["Gd", "4c", 0, -0.0143, 0.25], ["Gd", "8f", 0, 0.2737, 0.1058], ["Co", "4c", 0, 0.6683, 0.25], ["Co", "8f", 0, 0.434, 0.5857], ["Ga", "4a", 0, 0, 0]], "relaxed_in": "r²SCAN", "starting_structure": "a calculated one from the Open Quantum Materials Database"}, "ground_state": {"method": "r²SCAN", "program": "dft", "energy_above_hull_meV_per_atom": 52, "magnetic_order": "ferrimagnetic"}, "notes_on_the_results": {"notes": ["No hyperfine field is given, since in our tests at Eu and Gd its contact part was 3 to 8 times the whole measured field."]}, "run_times": {"this_property": ["r²SCAN single point with electric field gradients, 2 runs (14 atoms, spin-polarised): 98 s (324 k-points) and 2.5 min (768 k-points) on 16 vCPUs (AMD EPYC)."]}}